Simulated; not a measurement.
{"formula": "Ca2Pt3Ga4Si", "space_group": "P-4m2", "property": "electric field gradients and quadrupole couplings", "method": {"name": "r²SCAN", "program": "dft", "known_error": "These runs use's own PAW data, which differ from the ground state's."}, "notes": ["The gradients are for atoms at rest. Vzz is the tensor's principal value of largest size. A coupling is the size of eQVzz/h, for the isotope's tabulated quadrupole moment Q (Stone, IAEA, INDC(NDS)-0833, 2021). A site's number counts its element's sites in the structure's order.", "Spin–orbit coupling is left out, which can move the gradients at and beside Pt. In our tests it moved some heavy elements' by next to nothing, and Bi's in Bi₂Se₃ by over half."], "caution": "Some of these results are doubtful; see the notes after them.", "structure": {"cell": {"a": 4.125, "c": 10.906}, "sites": [["Ca", "2g", 0, 0.5, 0.2479], ["Pt", "1a", 0, 0, 0], ["Pt", "2g", 0, 0.5, 0.6341], ["Ga", "1c", 0.5, 0.5, 0.5], ["Ga", "1d", 0, 0, 0.5], ["Ga", "2g", 0, 0.5, 0.8624], ["Si", "1b", 0.5, 0.5, 0]], "relaxed_in": "r²SCAN", "starting_structure": "a calculated one from the Alexandria database"}, "values": {"sites": {"Ca": {"Vzz_1e21_V_per_m2": 1.75, "asymmetry": 0.24, "isotope": "43Ca", "quadrupole_coupling_size_MHz": 1.73, "highest_NQR_line_MHz": 0.368}, "Pt1": {"Vzz_1e21_V_per_m2": -5.73, "asymmetry": 0.0, "Vzz_axis": "along c"}, "Pt2": {"Vzz_1e21_V_per_m2": -13.9, "asymmetry": 0.29, "Vzz_axis": "along c (towards a neighbouring Ga)"}, "Ga1": {"Vzz_1e21_V_per_m2": -2.74, "asymmetry": 0.0, "isotope": "69Ga", "quadrupole_coupling_size_MHz": 11.3, "highest_NQR_line_MHz": 5.67}, "Ga2": {"Vzz_1e21_V_per_m2": -2.06, "asymmetry": 0.0, "isotope": "69Ga", "quadrupole_coupling_size_MHz": 8.51, "highest_NQR_line_MHz": 4.26}, "Ga3": {"Vzz_1e21_V_per_m2": 4.51, "asymmetry": 0.73, "isotope": "69Ga", "quadrupole_coupling_size_MHz": 18.7, "highest_NQR_line_MHz": 10.1}, "Si": {"Vzz_1e21_V_per_m2": -3.82, "asymmetry": 0.0}}}, "ground_state": {"method": "r²SCAN", "program": "dft", "energy_above_hull_meV_per_atom": 86, "magnetic_order": "none"}, "notes_on_the_results": {"notes": ["At Pt1, a coarser mesh of k-points changes the gradient by 10%.", "By Löwdin's projections in the DFT code, Pt1's d orbitals hold 9.05 electrons, and dxy + dx²−y² − (dxz + dyz)/2 − dz² is +0.02, with z along the axis of Vzz; Pt2's d orbitals hold 9.05 electrons, and dxy + dx²−y² − (dxz + dyz)/2 − dz² is +0.05, with z along the axis of Vzz. These counts move charge from anions to cations, so they compare only between sites with like neighbours, and to about 0.03 electron. A positive imbalance makes Vzz more positive, but uneven p orbitals, which aren't counted, often outweigh it.", "The gradient at Pt1 and Pt2 is what is left of large parts that cancel.", "At Ca, Ga1, Ga2, Ga3 and Si, a coarser mesh of k-points may change the gradient by up to a quarter, or by 0.04 × 10²¹ V/m² where it is small.", "We haven't compared a gradient at Pt1 and Pt2 with measurement, so the known error doesn't cover it."]}, "run_times": {"this_property": ["r²SCAN single point with electric field gradients (10 atoms, 2,250 k-points): 3.3 min on 4 vCPUs (Intel Xeon).", "r²SCAN single point with electric field gradients on a coarser k-mesh as a check (10 atoms, 968 k-points): 55 s on 4 vCPUs (Intel Xeon).", "r²SCAN single point (10 atoms, 486 k-points): 36 s on 4 vCPUs (AMD EPYC).", "Together these used 19 vCPU-minutes."]}}